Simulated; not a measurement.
{"formula": "BaIn2Te4", "space_group": "I422", "property": "effective masses", "method": {"name": "r²SCAN+rVV10 without spin–orbit coupling or phonons, as the bare bands' conductivity masses, averaged over each edge's carriers at 300 K", "program": "The DFT code and BoltzTraP2 26.3.1", "known_error": "In our tests against HSE06 with spin–orbit coupling, r²SCAN's mean masses were 8% off for the electrons of 12 semiconductors and 13% off for the holes of nine, which were mostly too light."}, "notes": ["A carrier's mass is the harmonic mean over directions.", "The distance to the next band is the least at one k-point, among the states within 0.1 eV of the edge.", "Spin–orbit coupling on its heavy atoms can change the masses markedly.", "Coordinates of k are in the reciprocal axes of the conventional cell.", "The remaining notes are on the crystal's structure and ground state.", "Without spin–orbit coupling, a narrow gap in r²SCAN+rVV10 of a compound of Sb, Te, Hg or Tl can be too wide as well as too narrow.", "With spin–orbit coupling a gap in r²SCAN+rVV10 is usually too narrow, so it needn't be nearer the real one than the gap without."], "structure": {"cell": {"a": 8.57, "c": 7.121}, "sites": [["Ba", "2a", 0, 0, 0], ["In", "4c", 0, 0.5, 0], ["Te", "8j", 0.32, 0.82, 0.25]], "relaxed_in": "r²SCAN+rVV10", "starting_structure": "a calculated one from the Materials Project"}, "values": {"electron_mass_mₑ": 0.26, "electron_masses_by_direction_mₑ": {"in the ab plane": 0.27, "along c": 0.24}, "electron_density_of_states_mass_mₑ": 0.25, "effective_density_of_conduction_states_at_300_K_per_cm3": 3.2e+18, "conduction_bottom_at": "zone-boundary point k = (1, 0, 0)", "distance_to_the_next_conduction_band_eV": 1.82, "hole_mass_mₑ": 0.59, "hole_masses_by_direction_mₑ": {"in the ab plane": 1.4, "along c": 0.28}, "hole_density_of_states_mass_mₑ": 0.97, "effective_density_of_valence_states_at_300_K_per_cm3": 2.4e+19, "valence_top_at": "Γ", "distance_to_the_next_valence_band_eV": 0.01}, "ground_state": {"method": "r²SCAN+rVV10", "program": "dft", "energy_above_hull_meV_per_atom": 12, "magnetic_order": "none"}, "notes_on_the_results": {"notes": ["The remaining notes are on the crystal's structure and ground state.", "The crystal lies 12 meV per atom above another structure of this formula, one from the Materials Project in space group Cccm."]}, "run_times": {"this_property": ["r²SCAN+rVV10 single point with band energies (7 atoms, 32 k-points, bands at 27 k-points): 8 s on 4 vCPUs (AMD EPYC).", "r²SCAN+rVV10 single point with band energies, 5 runs (7 atoms, 32 k-points): from 12 s (bands at 174 k-points) to 18 s (bands at 320 k-points) on 16 vCPUs (AMD EPYC), summing to 80 s.", "BoltzTraP2, band interpolation and Boltzmann transport (7 atoms, 4 bands, 549 irreducible k-points): 13 s on 4 vCPUs (AMD EPYC).", "Together these used 23 vCPU-minutes."]}}